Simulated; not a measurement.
{"formula": "La2NSe", "space_group": "R3m", "property": "plasma frequency and Fermi velocity", "method": {"name": "r²SCAN", "program": "The DFT code and BoltzTraP2 26.3.1", "known_error": "In our tests on 28 metals, its plasma frequencies missed the measured ones by 13% in the median and were mostly too high, most of all in the magnets Fe and FeSn, at 1.7 and 2.6 times the measured."}, "notes": ["BoltzTraP2 interpolated the bands from 266 irreducible k-points. The sums over the Fermi surface are at 300 K, without spin–orbit coupling. The plasma frequency is Drude's, unscreened. All electrons are taken to have one mean free path λ, which isn't calculated. Correlations that make electrons heavier are left out.", "These are the figures of the magnetic order that is given, and can change much with that order.", "The remaining notes are on the crystal's structure and ground state.", "r²SCAN can give a metal moments that are too large, or that the real one lacks, and can choose the wrong order."], "caution": "The crystal's structure or ground state is in some doubt; see the notes after the results.", "values": {"plasma_frequency_eV": 1.72, "rms_fermi_velocity_1e5_m_per_s": 3.19, "resistivity_times_mean_free_path_1e-16_ohm_m2": 54.6, "lowest_plasma_frequency_eV": 1.3, "highest_plasma_frequency_eV": 1.9, "resistivity_times_mean_free_path_along_best_axis_1e-16_ohm_m2": 45.1, "resistivity_times_mean_free_path_along_worst_axis_1e-16_ohm_m2": 94.1, "spin_polarisation_of_current_percent": -3}, "structure": {"cell": {"a": 3.91, "c": 21.151}, "sites": [["La", "3a", 0, 0, 0], ["La", "3a", 0, 0, 0.2004], ["N", "3a", 0, 0, 0.5925], ["Se", "3a", 0, 0, 0.7661]], "relaxed_in": "r²SCAN", "starting_structure": "a calculated one from the Alexandria database"}, "ground_state": {"method": "r²SCAN", "program": "dft", "energy_above_hull_meV_per_atom": 65, "magnetic_order": "ferromagnetic", "kind_of_order_is_decided_in_this_method": false}, "notes_on_the_results": {"notes": ["The plasma frequency is 1.90 eV in the ab plane and 1.30 along c, with a root mean square of 1.72.", "The resistivity times λ is 45.1 × 10⁻¹⁶ Ω m² in the ab plane and 94.1 along c, with a harmonic mean of 54.6.", "The mean plasma frequency is 1.20 eV for the majority spin and 1.24 eV for the minority spin, which add in squares. In these sums the two spins have 0.14 and 0.12 states per eV and atom, with root-mean-square velocities of 3.03 and 3.37 × 10⁵ m/s. With one relaxation time, the current's spin polarisation is 3%, in favour of the minority spin.", "The remaining notes are on the crystal's structure and ground state.", "Another structure of this formula, one from Alexandria in space group R-3m, lies 48 meV per atom below the crystal.", "The magnetic order is undecided, since the lowest states are too close to rank with confidence."]}, "run_times": {"this_property": ["r²SCAN single point with band energies, 3 runs (4 atoms, 2,704 k-points, spin-polarised): from 18 s (bands at 98 k-points) to 26 s (bands at 320 k-points) on 16 vCPUs (Intel Xeon), summing to 68 s.", "BoltzTraP2, band interpolation and Boltzmann transport, 2 runs (4 atoms, 2 bands): 3 s (98 irreducible k-points) and 3 s (266 irreducible k-points) on 4 vCPUs (AMD EPYC).", "Together these used 19 vCPU-minutes."]}}